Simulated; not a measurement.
{"formula": "Ho2Pt9Ge3", "space_group": "C2/c", "property": "electric field gradients and quadrupole couplings", "method": {"name": "r²SCAN", "program": "our DFT code", "known_error": "These runs use's own PAW data, which differ from the ground state's."}, "notes": ["The gradients are for atoms at rest. Vzz is the tensor's principal value of largest size. A coupling is the size of eQVzz/h, for the isotope's tabulated quadrupole moment Q (Stone, IAEA, INDC(NDS)-0833, 2021). A site's number counts its element's sites in the structure's order.", "Spin–orbit coupling is left out, which can move the gradients at and beside Pt. In our tests it moved some heavy elements' by next to nothing, and Bi's in Bi₂Se₃ by over half.", "In our tests on five metals of lanthanides with 4f in the core, each relaxed in both codes, our DFT code's and VASP's gradients at atoms other than the lanthanide and Pt differed by up to a quarter, and small ones and their asymmetries by more.", "Any hyperfine field from the 4f moments of Ho is left out.", "The remaining notes are on the crystal's structure and ground state.", "Ho is calculated as trivalent, with its 4f electrons held in the core, so their moment and levels are left out. Its PAW file is pslibrary's, regenerated with an added f projector that was set by agreement with VASP.", "The ground state's values with spin–orbit coupling are our DFT code's without it, plus the changes that VASP finds in r²SCAN, since our DFT code can't add it with our PAW files that hold 4f electrons in the core."], "caution": "Some of these results are doubtful; see the notes after them.", "structure": {"cell": {"a": 13.39, "b": 7.766, "c": 10.039, "beta": 116.69}, "sites": [["Ho", "8f", 0.1685, 0.085, 0.2514], ["Pt", "4e", 0, 0.3652, 0.25], ["Pt", "8f", 0.0597, 0.0831, 0.925], ["Pt", "8f", 0.106, 0.3066, 0.7426], ["Pt", "8f", 0.115, 0.4109, 0.0807], ["Pt", "8f", 0.2229, 0.4183, 0.4208], ["Ge", "4c", 0.25, 0.25, 0], ["Ge", "8f", 0.0899, 0.229, 0.4974]], "relaxed_in": "r²SCAN", "starting_structure": "a calculated one from the Materials Project"}, "values": {"sites": {"Ho": {"Vzz_1e21_V_per_m2": null}, "Pt1": {"Vzz_1e21_V_per_m2": -15.7, "asymmetry": 0.81, "Vzz_axis": "along a"}, "Pt2": {"Vzz_1e21_V_per_m2": -10.5, "asymmetry": 0.18, "Vzz_axis": "at 35° to its shortest bond (to Ge)"}, "Pt3": {"Vzz_1e21_V_per_m2": -15.6, "asymmetry": 0.37, "Vzz_axis": "at 87° to its shortest bond (to Ge)"}, "Pt4": {"Vzz_1e21_V_per_m2": -11.7, "asymmetry": 0.86, "Vzz_axis": "at 31° to its shortest bond (to Ge)"}, "Pt5": {"Vzz_1e21_V_per_m2": -11.3, "asymmetry": 0.04, "Vzz_axis": "at 33° to its shortest bond (to Ge)"}, "Ge1": {"Vzz_1e21_V_per_m2": 7.37, "asymmetry": 0.81, "isotope": "73Ge", "quadrupole_coupling_size_MHz": 34.9, "highest_NQR_line_MHz": 5.49}, "Ge2": {"Vzz_1e21_V_per_m2": 5.91, "asymmetry": 0.37, "isotope": "73Ge", "quadrupole_coupling_size_MHz": 28.0, "highest_NQR_line_MHz": 4.61}}}, "ground_state": {"method": "r²SCAN", "program": "our DFT code", "energy_above_hull_meV_per_atom": 22, "magnetic_order_without_4f_moments": "none"}, "notes_on_the_results": {"notes": ["In 10²¹ V/m², Vzz comes out as −5.05 (asymmetry 0.23) at Ho. That isn't given as a value, since the 4f electrons are frozen as a round shell, which leaves out their own gradient.", "By Löwdin's projections in our DFT code, Pt1's d orbitals hold 9.00 electrons, and dxy + dx²−y² − (dxz + dyz)/2 − dz² is +0.06, with z along the axis of Vzz; Pt3's d orbitals hold 9.00 electrons, and dxy + dx²−y² − (dxz + dyz)/2 − dz² is +0.05, with z along the axis of Vzz; Pt4's d orbitals hold 9.09 electrons, and dxy + dx²−y² − (dxz + dyz)/2 − dz² is +0.06, with z along the axis of Vzz. These counts move charge from anions to cations, so they compare only between sites with like neighbours, and to about 0.03 electron. A positive imbalance makes Vzz more positive, but uneven p orbitals, which aren't counted, often outweigh it.", "The gradient at Pt1, Pt2, Pt3, Pt4 and Pt5 is what is left of large parts that cancel.", "At Ge1 and Ge2, a coarser mesh of k-points may change the gradient by up to a quarter, or by 0.04 × 10²¹ V/m² where it is small.", "We haven't compared a gradient at Pt1, Pt2, Pt3, Pt4 and Pt5 with measurement, so the known error doesn't cover it.", "Where the asymmetry is near 1, Vzz's sign and axis say little."]}, "run_times": {"this_property": ["Our DFT code, r²SCAN single point with electric field gradients (28 atoms, 240 k-points): 2.6 min on 16 vCPUs (Intel Xeon).", "Our DFT code, r²SCAN single point with electric field gradients on a coarser k-mesh as a check (28 atoms, 108 k-points): 3.8 min on 4 vCPUs (Intel Xeon).", "Our DFT code, r²SCAN single point (28 atoms, 192 k-points): 83 s on 16 vCPUs (Intel Xeon).", "Together these used 79 vCPU-minutes."]}}